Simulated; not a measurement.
{"formula": "CuNiSbS3", "space_group": "P2_12_12_1", "property": "point defect", "of": {"defect": "Mg on Cu's site"}, "method": {"name": "DD-RSH-CAM supercell at one k-point, with the atoms held where r²SCAN left them after a search in PBEsol, and corrected for its size", "program": "VASP 6.6.1, with our DFT code for the band gap and the permittivities, and pydefect 0.10.1 for the correction", "known_error": "Seventeen donors' levels were 0.19 eV from measured ones on average, but the six deeper than 0.1 eV were 0.4 off and the worst 1.7."}, "notes": ["The remaining notes are on the crystal's structure and ground state.", "r²SCAN puts Cu's and Ag's filled d levels too high, so such a compound's gap is typically 0.6 to 1.1 eV too narrow, and can close."], "caution": "Some of these results are doubtful; see the notes after them.", "values": {"stable_charges": null, "transition_levels": null}, "structure": {"cell": {"a": 4.907, "b": 7.44, "c": 12.326}, "sites": [["Cu", "4a", 0.0201, 0.1209, 0.4366], ["Ni", "4a", 0.0081, 0.6291, 0.7488], ["Sb", "4a", 0.0458, 0.1275, 0.1331], ["S", "4a", 0.2146, 0.1253, 0.9094], ["S", "4a", 0.223, 0.6296, 0.9075], ["S", "4a", 0.2191, 0.3768, 0.7045]], "relaxed_in": "r²SCAN", "starting_structure": "a calculated one from the Materials Project"}, "ground_state": {"method": "r²SCAN", "program": "our DFT code", "energy_above_hull_meV_per_atom": 0, "magnetic_order": "none"}, "notes_on_the_results": {"notes": ["Those differ slightly, which adds to the error of any difference between the runs, and can by itself fail a check.", "Charges from +1 to −1 were calculated, in a supercell of 96 atoms whose images lie 12.3 Å apart. There, at one mean-value k-point, away from Γ, VASP relaxed ten defect structures with PBEsol, and then, with r²SCAN, the best at each charge that the defect held. A relaxation stops, often at its first step in the second functional, once it is predicted to gain under 4 meV more in the first or 8 meV in the second, and that gain is counted. One that runs out of steps may have up to 50 meV left. The size correction (after Kumagai and Oba) uses a static permittivity of 22 to 29 by axis, from our DFT code's perturbation theory with r²SCAN. That functional gives this crystal a direct gap of only 0.50 eV, so the permittivity is a rough one, from a coarse k-mesh that avoids the points of high symmetry.", "VASP then ran DD-RSH-CAM on two of the defect's structures and on the perfect cell, with the atoms held. Those are the states that were stable in r²SCAN or might become so, and the hybrid hasn't tested any other charge. The valence-band top is the perfect cell's highest level, moved by r²SCAN's step from its k-point to the true top, and the gap of 1.8 eV is DD-RSH-CAM's by our DFT code. These values leave out spin–orbit coupling, which narrows the ground state's gap by 0.02 eV. DD-RSH-CAM's share of exact exchange falls from 100% at short range to 5% at long range, which is the inverse of the crystal's electronic permittivity, and is half way between at 0.4 Å. Where a band edge is made of d levels whose shell isn't full, DD-RSH-CAM's gap can be far too wide: by 1 to 3 eV in the monoxides from MnO to NiO (Liu et al., 2020, J. Phys.: Condens. Matter 32, 015502). In our tests it is 0.7 eV too wide in TiO₂, whose shell is empty, and in LiCoO₂, whose cobalt has no moment, it is 6.5 eV where HSE06 gives 4.2. In our tests DD-RSH-CAM gives Cu₂O its measured gap, but makes those of CuCl, CuBr and CuI 0.5 to 0.8 eV too wide.", "Its levels in DD-RSH-CAM aren't settled, since not every run finished soundly.", "Counting from the valence-band top, the study from r²SCAN's energies, in HSE06's gap of 1.4 eV, has (+1/0) shallow, about 0.013 eV from the conduction-band bottom by a hydrogen-like model.", "These further numbers aren't settled. DD-RSH-CAM has only a state at a charge of +1, and so no level."]}, "run_times": {"this_property": ["Our DFT code, r²SCAN DFPT permittivity and Born charges with their ground state (24 atoms, 108 k-points, further k-points of its own for the field's response): 4.8 min on 16 vCPUs (AMD EPYC).", "Our DFT code, RPA@r²SCAN dielectric matrix at one q-point with its ground state (24 atoms, 2 k-points, 1,877 empty bands, 150 eV screening cutoff): 87 s on 16 vCPUs (AMD EPYC).", "Our DFT code, DD-RSH-CAM single point (24 atoms, 54 k-points): 5.5 min on 32 vCPUs (AMD EPYC).", "Our DFT code, DD-RSH-CAM's screened stand-in single point with band energies (24 atoms, 54 k-points, bands at 5 k-points): 9.6 min on 32 vCPUs (AMD EPYC).", "Our DFT code, r²SCAN single point (24 atoms, 24 k-points): 29 s on 4 vCPUs (AMD EPYC).", "Our DFT code, HSE06 single point with band energies (24 atoms, 54 k-points, bands at 5 k-points): 7.3 min on 32 vCPUs (AMD EPYC).", "Our DFT code, r²SCAN single point with band energies (24 atoms, 48 k-points, bands at 4 k-points): 46 s on 4 vCPUs (AMD EPYC).", "Our DFT code, r²SCAN DFPT permittivity and Born charges with their ground state (24 atoms, 30 k-points): 20 min on 16 vCPUs (AMD EPYC).", "Our DFT code, r²SCAN DFPT Γ-point phonons with their ground state (24 atoms, 30 k-points): 3.2 h on 16 vCPUs (AMD EPYC).", "pydefect, finite-size charge corrections, 10 runs: 3 s each on 4 vCPUs (AMD EPYC), summing to 30 s.", "Its runs, timed or not, include those on the perfect crystal, and the semilocal search for the defect's structures."]}}